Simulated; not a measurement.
{"formula": "CeV2Al20", "space_group": "Fd-3m", "property": "relaxed structure and formation energy", "method": {"name": "r²SCAN", "program": "dft", "known_error": "On alloys and other crystals with few anions or none in our tests, it missed measured formation enthalpies by 0.05 eV per atom and volumes by 1.5% on average."}, "notes": ["A learned potential took the relaxation's first steps, and DFT finished it. No distortion of lower symmetry was looked for, except any that an order of spins or orbitals brings, so the crystal may be unstable against one.", "The hull is built from a list of measured and predicted phases of these elements, in the same method. Most of those were relaxed by a learned potential and then loosely by DFT, which in a few left the potential's cell as it was.", "In our tests the cohesive energies of 22 transition metals missed by 0.4 eV per atom on average, and a compound carries its elements' errors in proportion.", "The states at the Fermi level are averaged over about 0.1 eV.", "A label such as Al1 counts that element's sites, in the structure's order.", "The formation energy is relative to fcc Ce, bcc V and fcc Al.", "Our list of phases has no other structure of this formula, so none was compared.", "r²SCAN leaves the 4f electron of trivalent Ce at the Fermi level, which can make an insulator a metal. A partly filled 4f shell has several states in r²SCAN, and a calculation can end in one that is up to 0.1 eV per atom above the lowest."], "values": {"formation_energy_eV_per_atom": -0.236, "energy_above_hull_meV_per_atom": 0, "cohesive_energy_eV_per_atom": 3.94, "band_gap_eV": 0.0, "states_at_fermi_level_per_eV_per_atom": 0.38, "unenhanced_sommerfeld_coefficient_mJ_per_K2_per_mol_of_atoms": 0.9, "density_g_per_cm3": 3.46, "volume_Å3_per_atom": 16.29, "magnetic_order": "none", "dimensions_of_bonding": 3, "is_polar": false, "nearest_neighbours_Å": {"V–Al": 2.56, "Al–Al": 2.7, "Ce–Al": 3.12}, "neighbours": {"Ce": "16 Al (4 at 3.12 and 12 at 3.19 Å)", "V": "12 Al (6 at 2.56 and 6 at 2.79 Å) [icosahedron]", "Al1": "12 Al at 3.08 Å and 2 Ce at 3.12 Å", "Al2": "2 V at 2.56 Å and 10 Al (2 at 2.70, 4 at 2.80 and 4 at 2.83 Å)", "Al3": "10 Al at 2.70 to 3.08 Å, 1 V at 2.79 Å and 1 Ce at 3.19 Å"}, "lowest_mixture_of_other_formulas": [{"formula": "Al", "share_of_atoms": 0.449}, {"formula": "VAl3", "space_group": "I4/mmm", "share_of_atoms": 0.348, "formation_energy_eV_per_atom": -0.336, "structure_is_from": "the Materials Project"}, {"formula": "Ce3Al11", "space_group": "Immm", "share_of_atoms": 0.203, "formation_energy_eV_per_atom": -0.395, "structure_is_from": "the Materials Project"}], "energy_above_that_mixture_meV_per_atom": -39}, "measured": ["Measured at 298 K: a = 14.558 Å (Kangas et al., Journal of Solid State Chemistry, 2012; COD 1562868). The relaxed volume is 2.8% smaller. In the measured cell, the relaxed fractional coordinates put every atom within 0.01 Å of its measured place.", "Measured: volume 16.77 Å³/atom (298 K, diffraction)."], "structure": {"origin_choice": 2, "cell": {"a": 14.419}, "sites": [["Ce", "8a", 0.125, 0.125, 0.125], ["V", "16d", 0.5, 0.5, 0.5], ["Al", "16c", 0, 0, 0], ["Al", "48f", 0.4877, 0.125, 0.125], ["Al", "96g", 0.0589, 0.0589, 0.3255]], "relaxed_in": "r²SCAN", "before_relaxation": {"source": "a measured one from the Crystallography Open Database", "space_group": "Fd-3m", "origin_choice": 2, "cell": {"a": 14.558}, "sites": [["Ce", "8a", 0.125, 0.125, 0.125], ["V", "16d", 0.5, 0.5, 0.5], ["Al", "16c", 0, 0, 0], ["Al", "48f", 0.4872, 0.125, 0.125], ["Al", "96g", 0.0591, 0.0591, 0.3253]]}}, "notes_on_the_results": {"notes": ["The relaxed crystal is itself among the listed phases, one from the Materials Project, and the Materials Project or the COD lists a sample in its space group.", "No lower state came from starting with parallel or opposed spins. The first, coarse run had moments, which died in the relaxation."]}, "run_times": {"relaxation_and_ground_state": ["The learned potential PET-OMat, first guess at the structure, which DFT may not use (46 atoms): 9 s on 4 vCPUs (Intel Xeon).", "r²SCAN single point (46 atoms, 16 k-points, spin-polarised): 91 s on 4 vCPUs (AMD EPYC).", "r²SCAN single point, 6 runs: from 27 s (46 atoms, 4×4×4 k-mesh, light settings) to 2.7 min (92 atoms, 32 k-points, spin-polarised, light settings) on 16 vCPUs (AMD EPYC), summing to 7.9 min.", "r²SCAN relaxation, 2 runs (46 atoms, 4×4×4 k-mesh, spin-polarised, 4 steps): 2.2 to 3.6 min each on 16 vCPUs (AMD EPYC).", "r²SCAN single point with band energies (46 atoms, 4×4×4 k-mesh, bands at 32 k-points): 41 s on 16 vCPUs (AMD EPYC).", "Together these used 3.9 vCPU-hours."]}}